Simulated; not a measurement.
{"formula": "PbO2", "space_group": "Pbcn", "property": "point defect", "of": {"defect": "Nb on Pb's site"}, "method": {"name": "r²SCAN supercell at one k-point, searched from several starting structures in PBEsol, corrected for its size, and set against HSE06's band edges", "program": "VASP 6.6.1, with our DFT code for the band edges and the permittivity, and pydefect 0.10.1 for the correction", "known_error": "Twenty donors' levels were 0.15 eV from measured ones on average, but the seven deeper than 0.1 eV were 0.4 off and the worst 1.4; formation energies were 0.5 eV off for Schottky and Frenkel pairs, nearly all in halides, and a like calculation of neutral oxygen vacancies was 0.8 eV off; those tests had no host whose gap r²SCAN closes."}, "notes": ["Charges from +2 to −1 were calculated, in a supercell of 48 atoms whose images lie 9.5 Å apart. There, at one mean-value k-point, away from Γ, VASP relaxed twelve defect structures with PBEsol, and then, with r²SCAN, the best at each charge that the defect held. A relaxation stops, often at its first step in the second functional, once it is predicted to gain under 4 meV more in the first or 8 meV in the second, and that gain is counted. One that runs out of steps may have up to 50 meV left. The size correction (after Kumagai and Oba) uses a static permittivity of 18 to 23 by axis, from our DFT code's perturbation theory with r²SCAN. That functional gives this crystal next to no gap, so the permittivity is a rough one, from a coarse k-mesh that avoids the points of high symmetry, and with the response to a field in HSE06.", "Only the nearest neighbours are listed, so longer bonds may be left out.", "The values leave out spin–orbit coupling."], "caution": "Some of these results are doubtful; see the notes after them.", "structure": {"cell": {"a": 5.044, "b": 5.949, "c": 5.479}, "sites": [["Pb", "4c", 0, 0.179, 0.25], ["O", "8d", 0.2325, 0.0958, 0.5722]], "relaxed_in": "r²SCAN", "starting_structure": "a measured one from the Crystallography Open Database"}, "values": {"host_band_gap_eV": 0.2, "stable_charges": null, "transition_levels": null, "growth_for_these_energies": {"chemical_potentials_from_elements_at_0_K_eV": {"Nb": -9.88, "Pb": -2.39}, "in_equilibrium_with": ["solid Pb₃O₄ from the Materials Project", "solid Pb₁₄Nb₁₀O₃₉ from the Materials Project"]}}, "ground_state": {"method": "r²SCAN", "program": "our DFT code", "energy_above_hull_meV_per_atom": 0, "magnetic_order": "none"}, "notes_on_the_results": {"notes": ["Aligned by the mean electrostatic potential, HSE06's valence-band top lies 0.69 eV below r²SCAN's, and its conduction-band bottom 0.46 eV below r²SCAN's, whose bands overlap by 0.03 eV with the supercell's settings. Since its bands meet or nearly do, r²SCAN's edges needn't be the same states as HSE06's, so whatever rests on them is rough. Unless it is said below, a deep level stays put while those edges move, so its depth changes by that edge's shift.", "It isn't known whether the defect can turn negative.", "At a charge of +2, with one unpaired electron and 79% of the atoms' spin on two O, it has 6 O at 1.90 to 2.23 Å, where Pb had 6 O at 2.14 to 2.24 Å.", "By these energies the crystal can't form from O₂ at 1000 K and 1 bar (−1.10 eV for O), so the growth that needs the least of that gas is taken, whether or not it is the best.", "Where Nb has a partly filled d or f shell, its levels are less sure, since r²SCAN misplaces such a shell. At a charge of −1 the extra electrons spread widely from each of the search's usual starting structures that settled in PBEsol, whose conduction band lies too low. So four distorted starting structures were relaxed again at a k-point where that band lies 1.04 eV higher. None gave a settled structure with those electrons localised in the gap. A DX centre isn't ruled out.", "These further numbers aren't settled. By r²SCAN's own states, at +2 and +1, (+2/+1) lies 0.38 eV inside the conduction band.", "Whether a charge more negative than +1 is stable isn't known, since that turns on an energy that this method can't give.", "These numbers aren't settled, and are only for information. The charges that came out stable are +1 and 0. With the Fermi level at the valence-band top, the formation energy came out at −1.92 eV or less at a charge of +1 and −1.84 eV or less at 0. A bound isn't a run's energy, but that of the next charge with a weakly bound carrier added. In mid-gap the formation energy came out at −1.84 eV or less.", "With the Fermi level at the valence-band top, the formation energy is −1.89 eV at a charge of +2. By these runs that charge is never stable, and in a larger cell the defect may not keep it.", "Another form of this crystal is 2 meV per atom lower, so this one may be unstable to a distortion that this supercell can't hold.", "The remaining notes are on the crystal's structure and ground state.", "The ground state's bands, in r²SCAN, touch or overlap only slightly, and that functional can close a real gap."]}, "run_times": {"this_property": ["Our DFT code, r²SCAN single point (12 atoms, 54 k-points): 4 s on 4 vCPUs (AMD EPYC 9R45).", "Our DFT code, HSE06 single point with band energies, 3 runs (12 atoms, 108 k-points, bands at 4 k-points): 75 to 94 s each on 16 vCPUs (AMD EPYC), summing to 4.3 min.", "Our DFT code, r²SCAN single point with band energies (12 atoms, 108 k-points, bands at 4 k-points): 5 s on 4 vCPUs (AMD EPYC 9R45).", "Our DFT code, r²SCAN DFPT permittivity and Born charges with their ground state, stopped by an error (12 atoms, 54 k-points): 2.1 min on 16 vCPUs (AMD EPYC).", "Our DFT code, HSE06 DFPT permittivity and Born charges with their ground state (12 atoms, 54 k-points): 6.7 min on 16 vCPUs (Intel Xeon 6975P-C).", "Our DFT code, r²SCAN DFPT Γ-point phonons with their ground state (12 atoms, 54 k-points): 12 min on 16 vCPUs (Intel Xeon).", "pydefect, finite-size charge corrections, 12 runs: 2 to 3 s each on 4 vCPUs (AMD EPYC), summing to 26 s.", "Its runs, timed or not, include those on the perfect crystal, and any on an element, but not those behind its hull of competing phases."]}}